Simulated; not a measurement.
{"formula": "Pt8Te", "space_group": "I4/mmm", "property": "orbital make-up of the electronic states", "method": {"name": "r²SCAN, with Löwdin's projections of the states", "program": "our DFT code", "known_error": "In our tests on 61 crystals, our DFT code and VASP agreed within 0.05 eV on a centre and 1 point on a share nine times in ten, but another choice of orbitals often changes a share by 10 to 60% of itself, and typically moves a centre by 0.1 eV, or by 0.3 for an early metal's d and 0.7 for a metal's p."}, "notes": ["Our DFT code projects the states on free atoms' orbitals, made orthogonal by Löwdin's method, and our own script averages over energy, so counts and shares are approximate.", "A shell's centre is the mean energy of the middle 80% of its filled states, over all its element's atoms, and its marks are the means around their 10% and 90% points. Its count includes its share of the bonds, so a formally empty shell has one too.", "Energies are from the Fermi level, and states are counted down to −12 eV, or −17 for Te 5s and Te 5p. A shell may have gaps between its marks, so its centre is a mean and needn't be a level. Weight in a distant band can pull a mark far out, and the centre too.", "Densities of states are of both spins, and are converged to about 5%, except beside narrow peaks and in dips. Those at the Fermi level are averaged over about 0.1 eV, so beside a steep edge they take in its tail.", "The rest of the states lies in shells that aren't named, such as most elements' outer s, or in no orbital, as between the atoms. Most metals' empty p shells aren't projected on, so their neighbours' counts and shares take in part of that weight.", "These states are calculated without spin–orbit coupling, which would split Pt 5d and Te 5p."], "structure": {"cell": {"a": 8.505, "c": 3.976}, "sites": [["Pt", "8h", 0.3316, 0.3316, 0], ["Pt", "8i", 0.3349, 0, 0], ["Te", "2a", 0, 0, 0]], "relaxed_in": "r²SCAN", "starting_structure": "a calculated one from the Alexandria database"}, "values": {"filled_shells": {"Pt 5d": {"electrons_per_atom": 9.0, "centre_eV": -3.27, "lower_mark_eV": -5.9, "upper_mark_eV": -0.7}, "Te 5s": {"electrons_per_atom": 1.9, "centre_eV": -12.43, "lower_mark_eV": -14.2, "upper_mark_eV": -1.9}, "Te 5p": {"electrons_per_atom": 3.6, "centre_eV": -6.41, "lower_mark_eV": -8.4, "upper_mark_eV": -2.6}}, "states_at_the_fermi_level_per_eV_per_atom": 0.94, "mean_states_per_eV_per_atom_in_ranges_from_the_fermi_level": {"−1.5 to 0 eV": 1.29, "−0.3 to 0 eV": 1.08, "0 to 0.3 eV": 0.77, "0 to 1.5 eV": 0.52}, "shares_at_the_fermi_level_percent": {"Pt 5d": 92, "Te 5p": 2, "Te 5s": 1, "the rest": 5}, "states_at_the_fermi_level_per_eV_per_atom_of_its_element": {"Pt 5d": 0.98, "Te 5s": 0.048, "Te 5p": 0.15}}, "ground_state": {"method": "r²SCAN", "program": "our DFT code", "energy_above_hull_meV_per_atom": 118, "magnetic_order": "none"}, "notes_on_the_results": {"notes": ["Within 1.5 eV of the Fermi level the density of states, per eV and atom and averaged over about 0.1 eV, is highest (1.78) at −0.90 eV. Within 1.5 eV of the Fermi level it is lowest (0.29) at the upper end of that range."]}, "run_times": {"this_property": ["Our DFT code, r²SCAN single point with density of states (9 atoms, 10×10×10 k-mesh, 18×18×18 k-mesh for the density of states): 27 s on 16 vCPUs (AMD EPYC)."]}}